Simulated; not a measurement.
{"material": "GaAs₀.₁₂₅P₀.₅₆₂₅Sb₀.₃₁₂₅/Ge on GaAs(110)", "family": "junctions between semiconductors of different families", "design": {"substrate": "GaAs", "face": "110", "first": "GaAs0.125P0.5625Sb0.3125", "second": "Ge"}, "junction": "GaAs₀.₁₂₅P₀.₅₆₂₅Sb₀.₃₁₂₅/Ge on GaAs(110)", "substrate": "GaAs", "face": "110", "method": "VASP. Each layer is strained to the substrate's lattice and relaxed in r²SCAN+rVV10. Its band edges are HSE06's, plus the shift that spin–orbit coupling gives the valence edge in r²SCAN. A superlattice of the two, relaxed in r²SCAN, lines them up. An alloy's conduction edge is the centre of its lowest unfolded valley. Its valence edge comes from the centre of its cell's three top levels, split again by the standard three-band formula, with its parents' calculated splitting under this strain and the cell's own strength of spin–orbit coupling.", "check_against_measurements": {"summary": "Against 14 measured junctions between families, the barrier for holes missed by 0.38 eV on average and by up to 0.75. Ten have germanium or its tin alloy as one side, six of them from one laboratory, and all ten steps came out too large in size. Only two join a III–V to a II–VI, and both came out about 0.2 eV too small. The other two, with silicon and copper chloride, came out 0.6 eV too small, and silicon-rich layers were left out of these rules after that was seen. Ten were measured on (001), where the offset depends on the interface's make-up, and all were calculated on (110). Barriers for electrons missed by 0.34 on average, their changes were no better than predicting none, and the gaps weren't scored.", "properties": {"barrier for holes": {"bar": "missed, with values 0.38 eV off on average against a bar of 0.34, though its error in a change is 0.17 where predicting no change has 0.49", "least_change_taken_as_resolved": "0.65 eV"}}, "failed": {"barrier for electrons": "an error in a change of 0.34 eV, against a bar of 0.17 and 0.33 for predicting no change"}}, "limits": "The atoms are at rest and the interfaces abrupt. Each layer is taken as coherent and uniform, whether or not it could be grown so. This method's gaps are mostly too small, by up to about 0.3 eV in cubic III–V compounds, 0.5 in cubic II–VI ones and 0.9 in ZnO, so it can close a narrow gap that is really open. Real interfaces between families mix and dope each other, which is left out. Against the centre of the top levels in cells of 256 atoms, in r²SCAN without spin–orbit coupling, an alloy's valence edge was mostly within 0.04 eV, but up to 0.12 too low in alloys of very unlike anions, whose highest, partly localised level lay up to 0.18 above it. The small cell also mixes the valleys, so the conduction edge can lie 0.3 eV above the cell's lowest level, and is then uncertain by about 0.1.", "definition": "A barrier is the step in energy that a carrier meets in passing from the first layer into the second, as the mean of the superlattice's two interfaces. For electrons it is the second layer's conduction edge less the first's, and for holes the first layer's valence edge less the second's.", "barriers_eV": {"HSE06": {"electrons": -0.33, "holes": -0.42}, "HSE06 with spin–orbit coupling": {"electrons": -0.33, "holes": -0.392}}, "alignment_as_calculated": "of type I, with both carriers in the second layer, though its smaller barrier is near enough to zero for the method's error to change the type", "first_layer": {"material": "GaAs0.125P0.5625Sb0.3125", "cell": "one special quasirandom structure of 32 atoms", "unstrained_a_by_Vegards_law_A": 5.673, "mean_strain_in_plane_percent": -0.39, "strain_along_growth_axis_percent": 0.18, "mean_tensile_stress_in_plane_GPa": -0.5, "mean_bond_lengths_A": {"Ga–As": 2.469, "Ga–P": 2.382, "Ga–Sb": 2.583}, "band_gap_eV": {"HSE06": 1.556, "HSE06 with spin–orbit coupling": 1.433}, "HSE06_valleys_above_conduction_edge_eV": {"L": [0.06, 0.06, 0.01, 0.0], "Δ": [0.12, 0.12, 0.01], "Γ": [0.04], "X": [0.21, 0.21, 0.05]}, "splitting_of_top_two_valence_bands_from_its_parents_under_this_strain_eV": 0.031, "small_cells_own_highest_level_above_the_valence_edge_eV": 0.075, "structure_before_relaxing": {"cell_A": [[7.992, 0.0, 0.0], [0.0, 11.302, 0.0], [0.0, 0.0, 8.042]], "symbols": ["Ga", "P", "Ga", "As", "Ga", "P", "Ga", "P", "Ga", "P", "Ga", "Sb", "Ga", "P", "Ga", "Sb", "Ga", "Sb", "Ga", "P", "Ga", "As", "Ga", "P", "Ga", "P", "Ga", "Sb", "Ga", "Sb", "Ga", "P"], "positions_A": [[0.0, 0.0, 1.005], [0.0, 1.413, 3.016], [1.998, 2.826, 3.016], [1.998, 4.238, 1.005], [0.0, 0.0, 5.026], [0.0, 1.413, 7.036], [1.998, 2.826, 7.036], [1.998, 4.238, 5.026], [0.0, 5.651, 1.005], [0.0, 7.064, 3.016], [1.998, 8.476, 3.016], [1.998, 9.889, 1.005], [0.0, 5.651, 5.026], [0.0, 7.064, 7.036], [1.998, 8.476, 7.036], [1.998, 9.889, 5.026], [3.996, 0.0, 1.005], [3.996, 1.413, 3.016], [5.994, 2.826, 3.016], [5.994, 4.238, 1.005], [3.996, 0.0, 5.026], [3.996, 1.413, 7.036], [5.994, 2.826, 7.036], [5.994, 4.238, 5.026], [3.996, 5.651, 1.005], [3.996, 7.064, 3.016], [5.994, 8.476, 3.016], [5.994, 9.889, 1.005], [3.996, 5.651, 5.026], [3.996, 7.064, 7.036], [5.994, 8.476, 7.036], [5.994, 9.889, 5.026]]}, "structure_after_relaxing": {"cell_A": [[7.992, 0.0, 0.0], [0.0, 11.302, 0.0], [0.0, 0.0, 8.037]], "symbols": ["Ga", "P", "Ga", "As", "Ga", "P", "Ga", "P", "Ga", "P", "Ga", "Sb", "Ga", "P", "Ga", "Sb", "Ga", "Sb", "Ga", "P", "Ga", "As", "Ga", "P", "Ga", "P", "Ga", "Sb", "Ga", "Sb", "Ga", "P"], "positions_A": [[-0.011, 0.286, 1.031], [-0.042, 1.527, 3.049], [1.843, 2.909, 3.086], [1.957, 4.246, 1.013], [-0.111, 0.14, 4.999], [-0.029, 1.516, 7.002], [1.945, 2.869, 6.957], [1.946, 4.256, 5.014], [-0.065, 5.678, 1.002], [-0.024, 6.961, 3.043], [2.0, 8.224, 3.031], [1.928, 9.877, 1.027], [-0.011, 5.621, 5.027], [-0.054, 6.942, 7.004], [1.808, 8.32, 7.042], [1.964, 9.871, 5.022], [3.99, 0.085, 0.879], [4.012, 1.487, 3.035], [6.123, 2.975, 3.018], [6.043, 4.246, 1.015], [4.162, -0.067, 5.106], [4.027, 1.515, 6.971], [6.046, 2.933, 7.024], [6.035, 4.251, 5.013], [4.067, 5.551, 1.139], [4.034, 6.948, 3.058], [6.013, 8.361, 3.141], [6.051, 9.883, 1.01], [3.995, 5.487, 4.92], [4.019, 6.993, 7.02], [6.159, 8.466, 6.891], [6.081, 9.872, 5.008]]}}, "second_layer": {"material": "Ge", "cell": "four atoms", "unstrained_a_by_Vegards_law_A": 5.65, "mean_strain_in_plane_percent": 0.02, "strain_along_growth_axis_percent": 0.04, "mean_tensile_stress_in_plane_GPa": -0.0, "mean_bond_lengths_A": {"Ge–Ge": 2.447}, "band_gap_eV": {"HSE06": 0.806, "HSE06 with spin–orbit coupling": 0.711}, "HSE06_valleys_above_conduction_edge_eV": {"L": [0.0, 0.0, -0.0, -0.0], "Γ": [0.08], "Δ": [0.24, 0.24, 0.24], "X": [0.44, 0.44, 0.44]}, "r2SCAN_splitting_of_top_two_valence_bands_eV": 0.002, "structure_before_relaxing": {"cell_A": [[3.996, 0.0, 0.0], [0.0, 5.651, 0.0], [0.0, 0.0, 3.995]], "symbols": ["Ge", "Ge", "Ge", "Ge"], "positions_A": [[0.0, 0.0, 0.999], [0.0, 1.413, 2.996], [1.998, 2.826, 2.996], [1.998, 4.238, 0.999]]}, "structure_after_relaxing": {"cell_A": [[3.996, 0.0, 0.0], [0.0, 5.651, 0.0], [0.0, 0.0, 3.997]], "symbols": ["Ge", "Ge", "Ge", "Ge"], "positions_A": [[0.0, 0.0, 0.999], [-0.0, 1.413, 2.998], [1.998, 2.826, 2.998], [1.998, 4.238, 0.999]]}}, "superlattice_before_relaxing": {"cell_A": [[7.992, 0.0, 0.0], [0.0, 11.302, 0.0], [0.0, 0.0, 32.062]], "symbols": ["Ga", "P", "Ga", "As", "Ga", "P", "Ga", "P", "Ga", "P", "Ga", "Sb", "Ga", "P", "Ga", "Sb", "Ga", "Sb", "Ga", "P", "Ga", "As", "Ga", "P", "Ga", "P", "Ga", "Sb", "Ga", "Sb", "Ga", "P", "Ga", "P", "Ga", "As", "Ga", "P", "Ga", "P", "Ga", "P", "Ga", "Sb", "Ga", "P", "Ga", "Sb", "Ga", "Sb", "Ga", "P", "Ga", "As", "Ga", "P", "Ga", "P", "Ga", "Sb", "Ga", "Sb", "Ga", "P", "Ge", "Ge", "Ge", "Ge", "Ge", "Ge", "Ge", "Ge", "Ge", "Ge", "Ge", "Ge", "Ge", "Ge", "Ge", "Ge", "Ge", "Ge", "Ge", "Ge", "Ge", "Ge", "Ge", "Ge", "Ge", "Ge", "Ge", "Ge", "Ge", "Ge", "Ge", "Ge", "Ge", "Ge", "Ge", "Ge", "Ge", "Ge", "Ge", "Ge", "Ge", "Ge", "Ge", "Ge", "Ge", "Ge", "Ge", "Ge", "Ge", "Ge", "Ge", "Ge", "Ge", "Ge", "Ge", "Ge", "Ge", "Ge", "Ge", "Ge", "Ge", "Ge", "Ge", "Ge"], "positions_A": [[7.981, 0.286, 1.031], [7.949, 1.527, 3.049], [1.843, 2.909, 3.086], [1.957, 4.246, 1.013], [7.881, 0.14, 4.999], [7.963, 1.516, 7.002], [1.945, 2.869, 6.957], [1.946, 4.256, 5.014], [7.926, 5.678, 1.002], [7.967, 6.961, 3.043], [2.0, 8.224, 3.031], [1.928, 9.877, 1.027], [7.981, 5.621, 5.027], [7.938, 6.942, 7.004], [1.808, 8.32, 7.042], [1.964, 9.871, 5.022], [3.99, 0.085, 0.879], [4.012, 1.487, 3.035], [6.123, 2.975, 3.018], [6.043, 4.246, 1.015], [4.162, 11.235, 5.106], [4.027, 1.515, 6.971], [6.046, 2.933, 7.024], [6.035, 4.251, 5.013], [4.067, 5.551, 1.139], [4.034, 6.948, 3.058], [6.013, 8.361, 3.141], [6.051, 9.883, 1.01], [3.995, 5.487, 4.92], [4.019, 6.993, 7.02], [6.159, 8.466, 6.891], [6.081, 9.872, 5.008], [7.981, 0.286, 9.068], [7.949, 1.527, 11.087], [1.843, 2.909, 11.123], [1.957, 4.246, 9.051], [7.881, 0.14, 13.037], [7.963, 1.516, 15.039], [1.945, 2.869, 14.994], [1.946, 4.256, 13.052], [7.926, 5.678, 9.039], [7.967, 6.961, 11.08], [2.0, 8.224, 11.068], [1.928, 9.877, 9.065], [7.981, 5.621, 13.064], [7.938, 6.942, 15.042], [1.808, 8.32, 15.079], [1.964, 9.871, 13.059], [3.99, 0.085, 8.916], [4.012, 1.487, 11.072], [6.123, 2.975, 11.055], [6.043, 4.246, 9.052], [4.162, 11.235, 13.143], [4.027, 1.515, 15.009], [6.046, 2.933, 15.062], [6.035, 4.251, 13.051], [4.067, 5.551, 9.176], [4.034, 6.948, 11.096], [6.013, 8.361, 11.179], [6.051, 9.883, 9.047], [3.995, 5.487, 12.958], [4.019, 6.993, 15.058], [6.159, 8.466, 14.928], [6.081, 9.872, 13.045], [0.0, 0.0, 17.074], [0.0, 1.413, 19.072], [1.998, 2.826, 19.072], [1.998, 4.238, 17.074], [0.0, 0.0, 21.071], [0.0, 1.413, 23.069], [1.998, 2.826, 23.069], [1.998, 4.238, 21.071], [0.0, 0.0, 25.068], [0.0, 1.413, 27.066], [1.998, 2.826, 27.066], [1.998, 4.238, 25.068], [0.0, 0.0, 29.064], [0.0, 1.413, 31.063], [1.998, 2.826, 31.063], [1.998, 4.238, 29.064], [0.0, 5.651, 17.074], [0.0, 7.064, 19.072], [1.998, 8.477, 19.072], [1.998, 9.889, 17.074], [0.0, 5.651, 21.071], [0.0, 7.064, 23.069], [1.998, 8.477, 23.069], [1.998, 9.889, 21.071], [0.0, 5.651, 25.068], [0.0, 7.064, 27.066], [1.998, 8.477, 27.066], [1.998, 9.889, 25.068], [0.0, 5.651, 29.064], [0.0, 7.064, 31.063], [1.998, 8.477, 31.063], [1.998, 9.889, 29.064], [3.996, 0.0, 17.074], [3.996, 1.413, 19.072], [5.994, 2.826, 19.072], [5.994, 4.238, 17.074], [3.996, 0.0, 21.071], [3.996, 1.413, 23.069], [5.994, 2.826, 23.069], [5.994, 4.238, 21.071], [3.996, 0.0, 25.068], [3.996, 1.413, 27.066], [5.994, 2.826, 27.066], [5.994, 4.238, 25.068], [3.996, 0.0, 29.064], [3.996, 1.413, 31.063], [5.994, 2.826, 31.063], [5.994, 4.238, 29.064], [3.996, 5.651, 17.074], [3.996, 7.064, 19.072], [5.994, 8.477, 19.072], [5.994, 9.889, 17.074], [3.996, 5.651, 21.071], [3.996, 7.064, 23.069], [5.994, 8.477, 23.069], [5.994, 9.889, 21.071], [3.996, 5.651, 25.068], [3.996, 7.064, 27.066], [5.994, 8.477, 27.066], [5.994, 9.889, 25.068], [3.996, 5.651, 29.064], [3.996, 7.064, 31.063], [5.994, 8.477, 31.063], [5.994, 9.889, 29.064]]}, "superlattice_after_relaxing": {"cell_A": [[7.992, 0.0, 0.0], [0.0, 11.302, 0.0], [0.0, 0.0, 32.062]], "symbols": ["Ga", "P", "Ga", "As", "Ga", "P", "Ga", "P", "Ga", "P", "Ga", "Sb", "Ga", "P", "Ga", "Sb", "Ga", "Sb", "Ga", "P", "Ga", "As", "Ga", "P", "Ga", "P", "Ga", "Sb", "Ga", "Sb", "Ga", "P", "Ga", "P", "Ga", "As", "Ga", "P", "Ga", "P", "Ga", "P", "Ga", "Sb", "Ga", "P", "Ga", "Sb", "Ga", "Sb", "Ga", "P", "Ga", "As", "Ga", "P", "Ga", "P", "Ga", "Sb", "Ga", "Sb", "Ga", "P", "Ge", "Ge", "Ge", "Ge", "Ge", "Ge", "Ge", "Ge", "Ge", "Ge", "Ge", "Ge", "Ge", "Ge", "Ge", "Ge", "Ge", "Ge", "Ge", "Ge", "Ge", "Ge", "Ge", "Ge", "Ge", "Ge", "Ge", "Ge", "Ge", "Ge", "Ge", "Ge", "Ge", "Ge", "Ge", "Ge", "Ge", "Ge", "Ge", "Ge", "Ge", "Ge", "Ge", "Ge", "Ge", "Ge", "Ge", "Ge", "Ge", "Ge", "Ge", "Ge", "Ge", "Ge", "Ge", "Ge", "Ge", "Ge", "Ge", "Ge", "Ge", "Ge", "Ge", "Ge"], "positions_A": [[7.99, 0.174, 1.111], [7.943, 1.453, 3.095], [1.854, 2.826, 3.112], [1.979, 4.253, 1.086], [7.876, 0.08, 5.041], [7.964, 1.439, 7.037], [1.945, 2.789, 6.982], [1.944, 4.174, 5.041], [7.936, 5.664, 1.032], [7.96, 6.876, 3.105], [2.002, 8.114, 3.029], [1.963, 9.786, 1.033], [7.982, 5.541, 5.073], [7.943, 6.878, 7.033], [1.811, 8.262, 7.035], [1.959, 9.808, 4.998], [3.989, 0.039, 0.901], [4.018, 1.41, 3.074], [6.111, 2.914, 3.024], [6.019, 4.249, 1.037], [4.162, 11.162, 5.145], [4.025, 1.434, 7.013], [6.045, 2.848, 7.04], [6.038, 4.169, 5.034], [4.059, 5.629, 1.036], [4.038, 6.863, 3.073], [6.005, 8.268, 3.188], [6.02, 9.805, 1.072], [3.997, 5.398, 4.928], [4.018, 6.924, 7.016], [6.158, 8.396, 6.92], [6.082, 9.805, 5.037], [7.983, 0.206, 9.088], [7.948, 1.462, 11.087], [1.842, 2.847, 11.12], [1.959, 4.177, 9.054], [7.88, 0.036, 13.0], [7.966, 1.396, 14.986], [1.943, 2.783, 14.993], [1.944, 4.179, 13.055], [7.929, 5.603, 9.056], [7.967, 6.877, 11.098], [2.0, 8.131, 11.086], [1.931, 9.797, 9.083], [7.988, 5.567, 13.098], [7.962, 6.97, 15.061], [1.828, 8.382, 15.234], [1.957, 9.773, 13.079], [3.992, 0.011, 8.964], [4.012, 1.422, 11.12], [6.12, 2.914, 11.047], [6.042, 4.176, 9.047], [4.159, 11.121, 13.16], [4.021, 1.392, 15.028], [6.046, 2.824, 15.019], [6.043, 4.179, 13.043], [4.067, 5.479, 9.169], [4.035, 6.861, 11.098], [6.013, 8.269, 11.201], [6.051, 9.806, 9.08], [3.996, 5.413, 12.971], [4.014, 7.011, 15.025], [6.154, 8.509, 15.058], [6.082, 9.774, 13.062], [-0.004, 0.115, 17.021], [0.004, 1.499, 19.049], [1.988, 2.908, 19.049], [1.972, 4.223, 16.991], [0.001, 0.061, 21.04], [-0.002, 1.497, 23.038], [1.997, 2.914, 23.05], [2.003, 4.325, 21.046], [-0.0, 0.084, 25.046], [0.001, 1.475, 27.069], [1.999, 2.886, 27.061], [1.995, 4.316, 25.065], [-0.001, 0.1, 29.106], [0.001, 1.504, 31.138], [1.994, 2.913, 31.064], [2.002, 4.317, 29.05], [-0.014, 5.68, 17.049], [0.004, 7.155, 19.021], [1.992, 8.583, 19.075], [1.962, 9.951, 17.058], [-0.002, 5.729, 21.022], [-0.003, 7.133, 23.034], [1.996, 8.544, 23.064], [2.002, 9.959, 21.082], [-0.001, 5.734, 25.047], [0.0, 7.153, 27.045], [1.996, 8.574, 27.038], [1.994, 9.971, 25.04], [-0.003, 5.702, 29.019], [-0.005, 7.028, 31.053], [1.986, 8.419, 30.9], [2.002, 9.984, 29.035], [3.997, 0.028, 17.063], [3.989, 1.488, 19.038], [6.0, 2.889, 19.068], [6.017, 4.22, 17.029], [3.993, 0.079, 21.043], [3.997, 1.501, 23.037], [5.994, 2.916, 23.061], [5.987, 4.321, 21.053], [3.995, 0.076, 25.025], [3.995, 1.475, 27.027], [5.992, 2.882, 27.074], [5.996, 4.314, 25.078], [3.998, 0.112, 29.051], [3.998, 1.51, 31.065], [6.001, 2.931, 31.102], [5.989, 4.314, 29.064], [4.003, 5.573, 17.176], [3.991, 7.15, 19.054], [5.999, 8.571, 19.026], [6.028, 9.955, 17.002], [3.997, 5.747, 21.061], [3.997, 7.138, 23.068], [5.994, 8.551, 23.045], [5.988, 9.958, 21.044], [3.997, 5.729, 25.067], [3.996, 7.156, 27.056], [5.995, 8.573, 27.041], [5.996, 9.971, 25.035], [3.997, 5.722, 29.038], [3.999, 7.037, 31.084], [6.004, 8.428, 30.924], [5.991, 9.986, 29.045]]}, "run_times": ["r²SCAN+rVV10 relaxation of a strained layer in VASP, 2 runs (4 to 32 atoms): 121 to 2,190 s each on 16 vCPUs (AMD EPYC).", "r²SCAN and HSE06 levels of a strained layer in VASP, 2 runs (4 to 32 atoms): 413 to 2,153 s each on 16 vCPUs (AMD EPYC).", "r²SCAN levels of a strained layer, without and with spin–orbit coupling, in VASP, 2 runs (4 to 32 atoms): 45 to 815 s each on 16 vCPUs (AMD EPYC).", "r²SCAN relaxation of the superlattice in VASP (128 atoms): 2,470 s on 60 vCPUs (AMD EPYC)."]}